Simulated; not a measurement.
{"material": "amorphous Zr₄₉Hf₂₈Ta₂₃ oxide", "nominal_atomic_percent": {"Hf": 8.99, "O": 67.9, "Ta": 7.38, "Zr": 15.73}, "how_its_cells_were_made": "The learned potential PET-MAD-S 1.6 cooled 6 melts of about 100 atoms (starting temperature 4000 to 4400 K) at 87 to 98 K/ps, with its pressure corrected to DFT's, to 45% of their starting temperature, and then to 300 K in a few ps. VASP, in r²SCAN+rVV10 without spin, then relaxed each glass's atoms and volume at 0 K. Springs kept the hot anions from pairing. So fast a quench leaves more disorder than a real glass has, and the composition may really crystallise or unmix.", "cell": "Number 5 of 6. One cell's values scatter about the glass's.", "atoms_in_the_cell": {"Hf": 9, "O": 70, "Ta": 8, "Zr": 16}, "structure": {"method": "A learned potential's quench, last relaxed in r²SCAN+rVV10 by our DFT code.", "cubic_cell_side_angstrom": 10.839, "positions_angstrom": {"Hf": [[10.21, 4.38, 0.18], [4.39, 4.14, 6.16], [3.6, 2.77, 3.18], [5.79, 5.83, 3.73], [1.67, 5.97, 3.74], [10.17, 1.94, 7.84], [4.53, 5.85, 9.18], [2.48, 10.0, 3.02], [7.7, 4.23, 8.58]], "O": [[1.42, 2.16, 8.62], [0.51, 10.54, 8.14], [10.09, 3.75, 9.04], [1.88, 3.93, 3.43], [7.41, 3.27, 2.21], [10.1, 6.42, 0.23], [8.68, 9.53, 8.39], [5.18, 7.69, 4.33], [2.21, 10.75, 4.98], [2.3, 7.99, 4.07], [4.45, 10.04, 3.72], [3.79, 5.96, 2.88], [5.19, 2.29, 6.6], [0.31, 1.24, 6.19], [2.47, 8.81, 1.31], [8.53, 1.04, 2.38], [3.97, 0.55, 7.97], [6.46, 6.02, 8.66], [6.43, 10.25, 1.71], [10.14, 3.86, 4.58], [10.69, 1.69, 3.46], [6.38, 0.27, 6.3], [5.58, 3.79, 9.43], [4.7, 5.51, 0.27], [8.9, 3.28, 6.89], [10.17, 2.66, 1.24], [8.07, 4.61, 10.61], [5.1, 6.08, 6.09], [7.63, 6.12, 4.81], [0.35, 8.48, 9.89], [3.07, 2.49, 5.31], [2.69, 5.61, 5.48], [2.66, 6.58, 10.01], [8.7, 0.76, 6.78], [5.17, 1.5, 3.88], [9.56, 1.07, 9.57], [1.59, 8.32, 6.7], [2.62, 1.13, 2.62], [3.61, 1.44, 10.35], [2.75, 9.52, 9.21], [0.96, 0.3, 10.77], [3.72, 7.38, 7.83], [8.71, 5.71, 7.57], [10.67, 6.46, 4.86], [9.6, 9.81, 0.58], [0.7, 3.68, 6.74], [7.45, 7.75, 2.85], [4.96, 7.95, 9.92], [7.25, 2.17, 8.39], [6.61, 5.6, 1.94], [4.85, 3.01, 1.72], [7.84, 2.42, 4.56], [0.73, 5.88, 7.97], [9.42, 4.81, 2.2], [0.49, 9.89, 2.56], [5.89, 10.37, 9.65], [9.85, 7.62, 2.5], [6.56, 4.17, 6.73], [3.31, 4.45, 8.09], [1.47, 6.5, 1.79], [8.56, 7.92, 6.36], [4.12, 9.47, 6.26], [6.42, 8.65, 7.3], [7.36, 9.51, 4.6], [9.8, 9.59, 5.27], [5.12, 8.17, 1.65], [6.4, 1.85, 0.21], [7.61, 7.92, 0.03], [5.0, 4.1, 4.28], [1.34, 4.28, 10.46]], "Ta": [[6.02, 9.07, 3.31], [1.46, 4.19, 8.62], [9.99, 10.09, 9.56], [6.14, 8.96, 0.15], [9.18, 3.03, 3.05], [7.22, 2.2, 6.31], [7.92, 9.81, 6.55], [2.28, 0.57, 9.45]], "Zr": [[0.69, 10.05, 6.08], [7.01, 6.65, 6.8], [3.49, 7.55, 5.71], [4.62, 9.34, 8.22], [10.14, 5.12, 6.32], [4.29, 0.61, 5.61], [6.51, 1.48, 2.25], [8.41, 6.53, 1.39], [6.16, 4.05, 0.62], [0.41, 8.19, 1.14], [1.71, 7.69, 8.63], [8.98, 7.8, 4.34], [3.43, 6.93, 1.16], [0.97, 2.58, 4.87], [10.39, 0.62, 1.63], [5.47, 1.65, 9.28]]}}, "density": {"method": "The volume that VASP's r²SCAN+rVV10 gave after the learned potential's quench.", "known_error": "It was 4% from the measured density (root mean square) in 45 oxide glasses and dense films.", "g_per_cm3": 7.35}, "thermal_conductivity": {"method": "Calculated by the harmonic theory of Allen and Feldman, in r²SCAN+rVV10 without spin, by our plane-wave PAW DFT code. That relaxed the cell's atoms again at its volume, to 0.003 eV/Å, and found its force constants by perturbation theory, at 500 eV and Γ. They were interpolated to 4×4×4 wavevectors, with the long-ranged forces of the Born charges. A mode's diffusivity sums its couplings to the others by the heat flux, and we gave that sum's delta function a Gaussian's standard deviation of 1.1 meV, which is four spacings of the lower half of the modes. The modes have Bose–Einstein statistics, and the structure is frozen at every temperature. Anharmonicity, the long free paths of sound waves, any electrons' heat and a film's interfaces are left out.", "known_error": "It usually reads low, and it failed its check on films. For about 55 bulk oxide glasses at room temperature, it gave a median 0.8 of the measured value, and 0.65 to 1.1 for eight in ten. About a quarter of those were measured as diffusivities, which we multiplied by our own heat capacities. For 19 oxide and nitride films the median was 0.8 too, but that range was 0.5 to 1.6, and it predicted the changes between one laboratory's films no better than assuming none. In–Zn and In–Ga–Zn oxides read 0.45 to 0.75, and no oxide of Hf or Zr could be checked. Other temperatures are nearly unchecked, and the cold values can be much lower still, as Si₃N₄'s was at 100 K.", "at_300_k_w_per_m_k": 0.871, "along_x_y_and_z_at_300_k_w_per_m_k": [0.828, 0.909, 0.875], "by_temperature_w_per_m_k": {"100 K": 0.406, "150 K": 0.58, "200 K": 0.71, "250 K": 0.804, "300 K": 0.871, "400 K": 0.954, "500 K": 1.0, "600 K": 1.03}}, "dielectric_response": {"method": "Perturbation theory in r²SCAN+rVV10 by our DFT code, on a shifted 2×2×2 mesh, with the ions' part from the harmonic modes at Γ. One soft mode can dominate that part in a cell.", "known_error": "These weren't themselves checked against measurements. In 356 oxide cells both constants were a median 2% above those of a method in VASP, whose static constant erred by about 25% against measured oxides. That one was 1.6 to 1.8 times too high for five of nine films with much La or Zr, and only 0.4 to 0.6 of the four highest measured constants, those of Nb₂O₅, SrTa₂O₆, LaLuO₃ and a bismuth borate.", "electronic_dielectric_constant": 4.64, "static_dielectric_constant": 21.9, "mean_born_charges_e": {"Hf": 5.09, "O": -2.54, "Ta": 5.89, "Zr": 5.32}}, "run_times": ["r²SCAN+rVV10 relaxation, perturbation theory with a field and Allen–Feldman sums in our DFT code (103 atoms): 633 s on 16 vCPUs (AMD EPYC)."]}